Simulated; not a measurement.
{"material": "amorphous SiO₂/largely crystalline HfO₂ with an oxide layer of 50% Ac and 50% Tl, at 3.6×10¹⁴ cations/cm²", "family": "thinner and thicker dipole layers between amorphous silica and largely crystalline hafnia", "design": {"dopant": "Ac", "codopant": "Tl", "share": 50, "cations": 4}, "added_cations_1e14_per_cm2": {"Ac": 1.81, "Tl": 1.81}, "method": "Learned potentials made this structure. NEP89 quenched the two films, and PET-MAD relaxed them, and then, with every mass set to 25 u, melted the middle of the stack at 5000 K, held it at 3200 K for 4.5 ps, cooled it to 1400 K in 9 ps and then to 100 K, and relaxed it. r²SCAN at 500 eV (PAW, Γ point, dipole correction) then relaxed it for up to 12 steps, towards 0.12 eV/Å. Atoms tagged 0 stayed where the potentials put them, and those tagged 2 moved as one body. The undoped stacks' and crystalline oxides' values were calculated beforehand in the DFT code, with the same PAW files. A threshold shift is the vacuum step of a blank, which is the same stack with a layer of HfO₂, less this stack's. The blank's layer has as many cations as this one. What HSE06 adds to the blank is taken from a blank with eight. No cell was tested for whether bonds still join the silica to the hafnia.", "check_against_measurements": "At this dose the method failed its check. With La, Al and Y, mean shifts from the blank were 0.165 V off, where predicting no shift gives 0.166, though the three came out in the measured order. From the stack with no layer, which wasn't the check's zero, they were 0.05 V off. The measured values were interpolated or scaled from other doses, and the other elements and quantities are unchecked at this one. No measured shift was compared for Ac. No measured shift was compared for Tl.", "limits": "There is no silicon channel, gate metal or fixed charge, and the layer was put at the interface by hand. The potentials have no explicit long-range electrostatics. PET-MAD's energies favour large dipoles more than r²SCAN's do, so it probably exaggerates differences between layers. The slab's free faces can set its gap. The melt's height is fixed by an assumed volume for each oxide, which the added thickness mostly repeats.", "note": "This is one small glass. Its step scatters from glass to glass by 0.6 to 1.2 V, depending on the layer, so only the mean of many is a prediction. A state's shares are as the DFT code divides it among the atoms, and another division would give other shares.", "zero_of_the_shifts": "The blank only adds HfO₂ to HfO₂, which should shift nothing, yet its vacuum step lies 0.21 ± 0.05 V from that of the stack with no layer, for an unknown cause. So the zero of these shifts is unsure by about that much, and those from the blank were mostly more negative than the measured ones.", "threshold_shift_of_all_cells_V": {"mean": -0.551, "standard_error": 0.073, "cells": 127, "mean_from_the_stack_with_no_layer": -0.332}, "r2SCAN": {"vacuum_step_hafnia_less_silica_eV": -1.39, "slab_gap_eV": 3.43, "highest_filled_state_shares": {"Si": 0.02, "O": 0.59, "Hf": 0.03, "Ac": 0.01, "Tl": 0.35}, "lowest_empty_state_shares": {"Si": 0.0, "O": 0.4, "Hf": 0.59, "Ac": 0.01, "Tl": 0.0}, "threshold_shift_V": -0.155, "largest_force_left_eV_per_angstrom": 0.118, "dopants": {"Ac": {"effective_coordination_number": 6.3, "oxygen_bond_angstrom": 2.576, "share_of_its_oxygens_on_Si": 0.27, "share_of_its_oxygens_on_Hf": 0.8}, "Tl": {"effective_coordination_number": 4.35, "oxygen_bond_angstrom": 2.642, "share_of_its_oxygens_on_Si": 0.8, "share_of_its_oxygens_on_Hf": 0.4}}, "Si_O_Si_bridges": 44, "oxygens_on_one_Si": 8, "O_O_bonds": 0}, "structure_from_the_learned_potentials": {"cell_angstrom": [10.5, 10.5, 28.0], "elements": "Si O Si Si Si O O O O Si O O Si O O O O O Si O O Si O O Si Si O Si O Si O O O O Si O O Si O Si O O O Si Si O Si Si Si O Si O O O Si O O O O O O O O Si O O O O O Si O O O Hf Hf Hf Hf Hf Hf O Hf O Hf O O O O O Hf Hf O O O O Hf O O O Hf O O O O O Hf O O O O Hf Hf Hf Hf O O O O O O O O Hf O Hf O O O Hf O O O O Hf O O O O Hf O Hf O O Hf O O Ac O O O Tl Tl Ac", "tags": "11110110001110111110001100100110001001000111100100111100011001000011011112122121111121212221122221111212121121221211221111211221112211222222122211111111", "positions_angstrom": [[8.88, 8.861, 11.839], [8.842, 10.474, 11.993], [6.233, 7.556, 11.711], [2.611, 7.827, 9.391], [8.864, 7.868, 6.373], [10.244, 2.308, 11.855], [1.892, 7.331, 10.773], [5.533, 2.681, 6.711], [7.373, 4.471, 6.071], [2.384, 2.802, 8.926], [1.087, 8.667, 14.9], [9.234, 3.94, 10.308], [4.859, 4.92, 11.796], [10.433, 10.126, 8.601], [4.824, 0.212, 10.914], [8.764, 1.29, 9.828], [9.007, 8.362, 10.295], [3.241, 9.34, 9.428], [7.917, 7.515, 9.418], [9.747, 3.645, 5.422], [7.304, 3.575, 8.515], [9.928, 2.061, 5.802], [5.984, 6.051, 12.228], [1.447, 6.683, 13.345], [4.35, 5.27, 8.83], [6.373, 3.944, 7.221], [3.344, 9.964, 13.268], [0.784, 9.171, 7.589], [3.167, 4.187, 8.711], [1.9, 6.13, 11.896], [0.86, 4.894, 11.593], [6.188, 0.344, 5.692], [8.029, 0.079, 7.537], [1.421, 7.861, 8.275], [0.16, 3.606, 10.944], [2.064, 2.247, 7.463], [4.922, 0.519, 8.044], [7.846, 2.726, 13.949], [10.311, 8.581, 6.452], [8.949, 4.845, 6.203], [3.718, 6.763, 8.91], [3.394, 5.62, 11.966], [7.558, 8.161, 12.458], [8.496, 4.546, 9.044], [4.093, 0.253, 9.463], [1.906, 10.106, 6.906], [2.13, 1.106, 6.329], [8.816, 1.516, 11.461], [5.07, 1.144, 6.544], [5.334, 5.141, 7.562], [4.773, 10.011, 12.42], [4.966, 8.439, 12.086], [3.16, 1.578, 9.659], [7.992, 5.938, 9.634], [7.746, 10.481, 5.931], [3.649, 1.097, 5.746], [9.071, 6.394, 5.698], [5.126, 4.836, 10.178], [4.858, 3.606, 12.656], [9.815, 1.931, 7.431], [0.899, 1.515, 5.331], [5.725, 0.309, 13.411], [9.45, 4.824, 7.76], [9.256, 0.728, 8.37], [8.181, 7.773, 7.858], [7.981, 8.925, 5.492], [3.95, 5.463, 17.788], [7.724, 2.359, 12.317], [8.751, 1.072, 5.214], [0.264, 7.628, 13.982], [6.474, 7.834, 10.097], [1.066, 3.035, 9.765], [9.386, 9.165, 18.277], [7.128, 9.161, 22.357], [0.075, 7.562, 18.589], [8.878, 6.577, 21.258], [5.376, 1.325, 21.255], [3.782, 3.678, 18.814], [5.376, 6.574, 21.259], [5.884, 3.828, 18.774], [4.714, 6.149, 15.84], [4.541, 9.163, 18.297], [9.112, 5.212, 15.828], [0.37, 4.135, 15.762], [1.875, 10.456, 22.726], [6.537, 2.617, 14.839], [0.131, 5.168, 20.778], [4.646, 7.748, 14.771], [0.128, 9.164, 22.357], [1.876, 6.575, 21.262], [0.124, 10.417, 20.773], [1.468, 9.094, 18.382], [8.837, 1.335, 19.119], [3.625, 10.412, 20.771], [0.127, 3.911, 22.359], [7.128, 2.438, 20.967], [1.875, 2.762, 22.783], [5.534, 6.837, 19.156], [7.052, 5.458, 18.505], [3.014, 7.285, 16.61], [8.683, 6.639, 19.09], [8.878, 8.012, 22.784], [0.324, 1.06, 16.775], [5.376, 10.454, 22.728], [7.214, 2.234, 18.27], [0.128, 7.694, 20.967], [8.512, 4.197, 14.278], [1.916, 3.971, 18.234], [8.875, 10.454, 22.732], [3.601, 7.454, 18.59], [8.878, 1.326, 21.257], [3.627, 9.161, 22.356], [0.196, 0.241, 18.52], [1.877, 8.015, 22.786], [3.371, 4.777, 15.351], [1.982, 1.178, 19.127], [7.129, 10.411, 20.772], [3.626, 7.687, 20.97], [3.945, 2.36, 17.365], [6.967, 0.733, 17.129], [1.852, 6.638, 19.18], [3.658, 0.507, 18.17], [0.126, 2.445, 20.964], [1.893, 5.223, 16.789], [6.669, 6.094, 16.601], [7.128, 7.688, 20.968], [8.874, 5.203, 22.729], [3.062, 8.963, 15.057], [5.422, 1.204, 19.17], [1.806, 1.833, 14.127], [5.377, 2.762, 22.781], [3.623, 5.16, 20.776], [0.288, 2.171, 15.196], [8.206, 4.03, 17.496], [7.124, 5.162, 20.773], [3.626, 2.438, 20.968], [5.375, 5.203, 22.731], [3.626, 3.91, 22.359], [8.878, 2.762, 22.785], [1.874, 1.327, 21.254], [3.458, 10.468, 16.221], [5.377, 8.013, 22.782], [7.127, 3.909, 22.357], [1.877, 5.204, 22.738], [9.597, 6.788, 14.703], [4.257, 2.214, 14.497], [9.016, 1.668, 14.452], [10.16, 8.425, 12.695], [0.124, 6.295, 17.073], [7.484, 9.991, 14.902], [1.432, 0.206, 11.867], [6.979, 9.293, 18.574]]}, "structure_after_r2SCAN": {"cell_angstrom": [10.5, 10.5, 28.0], "elements": "Si O Si Si Si O O O O Si O O Si O O O O O Si O O Si O O Si Si O Si O Si O O O O Si O O Si O Si O O O Si Si O Si Si Si O Si O O O Si O O O O O O O O Si O O O O O Si O O O Hf Hf Hf Hf Hf Hf O Hf O Hf O O O O O Hf Hf O O O O Hf O O O Hf O O O O O Hf O O O O Hf Hf Hf Hf O O O O O O O O Hf O Hf O O O Hf O O O O Hf O O O O Hf O Hf O O Hf O O Ac O O O Tl Tl Ac", "tags": "11110110001110111110001100100110001001000111100100111100011001000011011112122121111121212221122221111212121121221211221111211221112211222222122211111111", "positions_angstrom": [[8.998, 8.824, 11.782], [8.887, 10.43, 11.925], [6.319, 7.553, 11.699], [2.62, 7.834, 9.382], [8.864, 7.868, 6.373], [10.311, 2.271, 11.825], [1.927, 7.302, 10.758], [5.533, 2.681, 6.711], [7.373, 4.471, 6.071], [2.384, 2.802, 8.926], [1.34, 8.745, 14.761], [9.25, 3.925, 10.311], [4.941, 4.894, 11.732], [10.433, 10.126, 8.601], [4.954, 0.247, 10.837], [8.771, 1.303, 9.81], [9.099, 8.314, 10.247], [3.257, 9.346, 9.445], [7.967, 7.491, 9.411], [9.747, 3.645, 5.422], [7.304, 3.575, 8.515], [9.928, 2.061, 5.802], [6.001, 6.063, 12.254], [1.608, 6.676, 13.311], [4.35, 5.27, 8.83], [6.373, 3.944, 7.221], [3.575, 10.101, 13.216], [0.784, 9.171, 7.589], [3.167, 4.187, 8.711], [1.968, 6.086, 11.854], [0.882, 4.884, 11.594], [6.188, 0.344, 5.692], [8.029, 0.079, 7.537], [1.421, 7.861, 8.275], [0.178, 3.6, 10.938], [2.064, 2.247, 7.463], [4.922, 0.519, 8.044], [8.086, 2.65, 13.929], [10.311, 8.581, 6.452], [8.949, 4.845, 6.203], [3.718, 6.763, 8.91], [3.443, 5.522, 11.873], [7.696, 8.081, 12.412], [8.506, 4.527, 9.046], [4.113, 0.262, 9.456], [1.906, 10.106, 6.906], [2.13, 1.106, 6.329], [8.874, 1.481, 11.439], [5.07, 1.144, 6.544], [5.334, 5.141, 7.562], [4.981, 10.083, 12.351], [5.092, 8.496, 12.046], [3.162, 1.576, 9.667], [8.022, 5.919, 9.646], [7.746, 10.481, 5.931], [3.649, 1.097, 5.746], [9.071, 6.394, 5.698], [5.215, 4.88, 10.125], [5.018, 3.54, 12.497], [9.815, 1.931, 7.431], [0.899, 1.515, 5.331], [6.006, 0.329, 13.309], [9.45, 4.824, 7.76], [9.256, 0.728, 8.37], [8.181, 7.773, 7.858], [7.981, 8.925, 5.492], [4.467, 5.57, 17.488], [7.833, 2.368, 12.301], [8.751, 1.072, 5.214], [0.467, 7.698, 13.896], [6.533, 7.827, 10.087], [1.059, 3.055, 9.734], [9.904, 9.326, 17.946], [7.63, 9.304, 22.064], [0.578, 7.736, 18.287], [9.38, 6.72, 20.965], [5.878, 1.468, 20.963], [4.275, 3.788, 18.561], [5.878, 6.718, 20.966], [6.366, 3.947, 18.513], [5.176, 6.22, 15.54], [5.024, 9.244, 17.975], [9.626, 5.226, 15.702], [0.876, 4.216, 15.572], [2.377, 10.599, 22.434], [6.799, 2.928, 14.811], [0.633, 5.312, 20.486], [5.034, 7.934, 14.656], [0.63, 9.307, 22.065], [2.378, 6.718, 20.97], [0.626, 10.561, 20.481], [1.973, 9.277, 18.09], [9.324, 1.465, 18.84], [4.127, 10.556, 20.479], [0.63, 4.055, 22.067], [7.63, 2.582, 20.675], [2.377, 2.905, 22.49], [6.032, 6.95, 18.888], [7.528, 5.573, 18.241], [3.374, 7.337, 16.365], [9.165, 6.814, 18.795], [9.38, 8.156, 22.492], [0.673, 1.318, 16.48], [5.878, 10.597, 22.436], [7.666, 2.323, 17.994], [0.63, 7.837, 20.675], [9.207, 3.878, 14.247], [2.416, 4.125, 18.046], [9.377, 10.598, 22.44], [4.106, 7.538, 18.3], [9.38, 1.469, 20.965], [4.13, 9.305, 22.063], [0.656, 0.436, 18.19], [2.379, 8.158, 22.494], [3.792, 4.876, 15.086], [2.446, 1.335, 18.856], [7.631, 10.555, 20.479], [4.128, 7.831, 20.678], [4.396, 2.441, 17.142], [7.456, 0.83, 16.87], [2.342, 6.8, 18.904], [4.112, 0.586, 17.962], [0.629, 2.589, 20.672], [2.358, 5.314, 16.544], [7.096, 6.166, 16.347], [7.63, 7.831, 20.676], [9.376, 5.347, 22.437], [3.341, 9.028, 14.96], [5.912, 1.314, 18.897], [1.93, 1.945, 13.815], [5.879, 2.905, 22.489], [4.125, 5.304, 20.483], [0.399, 2.327, 14.839], [8.715, 4.153, 17.293], [7.627, 5.305, 20.481], [4.128, 2.582, 20.676], [5.877, 5.346, 22.439], [4.128, 4.053, 22.067], [9.381, 2.906, 22.492], [2.376, 1.47, 20.961], [3.76, 10.581, 16.037], [5.879, 8.156, 22.49], [7.629, 4.053, 22.065], [2.379, 5.348, 22.446], [9.777, 6.869, 14.595], [4.463, 2.252, 14.418], [9.106, 1.426, 14.362], [10.32, 8.447, 12.604], [0.594, 6.394, 16.819], [7.68, 9.822, 14.767], [1.568, 0.237, 11.894], [7.502, 9.347, 18.298]]}, "run_times": ["melt and quench of 2 cells with the learned potential PET-MAD, 64 runs (152 atoms): 2,760 to 8,044 s each on 4 vCPUs (AMD EPYC).", "r²SCAN relaxation, 127 runs (152 atoms): 263 to 1,882 s each on 16 vCPUs (AMD EPYC, Intel Xeon).", "HSE06 single point, 4 runs (152 atoms): 665 to 1,235 s each on 16 vCPUs (AMD EPYC, Intel Xeon)."]}